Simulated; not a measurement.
{"formula": "Mg5CoO6", "space_group": "C2/m", "property": "surface energy and band edges", "of": {"face": "(1 1 1)", "termination": "Mg2O2, with MgCoO2 at 0.94 Å beneath it as cut"}, "method": {"name": "r²SCAN+U (U = 2.3 eV on Co) on a slab, with HSE06 for the band edges that are marked so", "program": "dft", "known_error": "Magnets with a gap are untested, and on ten faces of other crystals ionisation energies were on average 0.8 eV too low in r²SCAN and 0.4 eV off in HSE06, and up to 1.7 and 1.1 too low. No slab in those tests had a U."}, "notes": ["The slab was started in the crystal's magnetic order, and no other was tried at the face.", "The band edges are the crystal's own, and leave out the face's states in the gap.", "The moments are sizes, for each element's outermost atoms, however deep those lie. Each is within a sphere whose radius is about 0.4 of its atom's shortest bond, so a change in that bond at the face changes the value by that alone.", "The cut breaks 25.2 Mg–O (2.09 to 2.11 Å) and 5.0 Co–O (2.13 Å) bonds per nm², for the two new faces together.", "The slab is bare and stoichiometric. A learned potential (PET-OMat) chose its cut and starting positions, from which r²SCAN+U relaxed it, with its middle held. A reconstruction may have been missed.", "The remaining notes are on the crystal's structure and ground state.", "In our tests on oxides, the gap in r²SCAN with a U missed measured ones by 0.5 eV on average, and was about as often too wide as too narrow.", "r²SCAN+U can choose the wrong magnetic order, or give one to a crystal that really has none."], "caution": "Some of these results are doubtful; see the notes after them.", "structure": {"cell": {"a": 5.159, "b": 8.944, "c": 5.165, "beta": 109.53}, "sites": [["Mg", "2a", 0, 0, 0], ["Mg", "4g", 0, 0.3346, 0], ["Mg", "4h", 0, 0.1674, 0.5], ["Co", "2d", 0, 0.5, 0.5], ["O", "4i", 0.2467, 0, 0.7537], ["O", "8j", 0.2473, 0.1688, 0.2478]], "relaxed_in": "r²SCAN+U (U = 2.3 eV on Co)", "starting_structure": "a calculated one from the Alexandria database", "slab": {"atoms": 144, "thickness_A": 17.0, "surface_cell": {"a": 5.16, "b": 15.49, "gamma": 83.6}}}, "values": {"surface_energy_J_per_m2": 1.74, "ionisation_energy_eV": 4.74, "electron_affinity_eV": 1.3, "ionisation_energy_hse06_eV": 5.15, "electron_affinity_hse06_eV": 0.6, "gap_at_face_eV": 2.8, "filled_surface_states_above_valence_top_eV": 0.2, "empty_surface_states_below_conduction_bottom_eV": 0.45, "tensile_surface_stress_averaged_over_directions_N_per_m": 1.8, "outer_atoms_move_out_from_slab_middle_A": {"O": 0.02, "Mg": -0.08}, "moment_within_spheres_of_topmost_atoms_μB": {"Co": 2.5}, "their_moment_within_spheres_in_the_crystal_μB": {"Co": 2.61}}, "ground_state": {"method": "r²SCAN+U", "program": "dft", "energy_above_hull_meV_per_atom": 2, "magnetic_order": "antiferromagnetic"}, "notes_on_the_results": {"notes": ["In HSE06 the crystal and the slab may have their open shells in different states, so its band edges are less sure.", "In the slab's middle, the orbitals that have a U started from the crystal's own filling. Near its faces they went on from a thinner slab's, which had started from that too. The free atoms were slightly shaken. Some or all of the outer Co ions ended in another filling than the crystal's. The outer ions' other fillings weren't searched, and one may lie lower."]}, "run_times": {"this_property": ["The learned potential PET-OMat, first guess at the structure, which DFT may not use (24 atoms): 9 s on 4 vCPUs (AMD EPYC).", "The learned potential PET-OMat, screening and relaxations of candidate slabs, 5 runs: from 8 s (at most 96 atoms) to 3.4 min (at most 200 atoms, 10 faces) on 16 vCPUs, summing to 7.2 min.", "r²SCAN+U relaxation in a fixed cell, 9 runs (spin-polarised): from 45 s (24 atoms, 72 k-points, 5 steps) to 24 min (144 atoms, 8 k-points, cell with vacuum, 6 steps) on 16 vCPUs (Intel Xeon), summing to 74 min.", "r²SCAN+U single point, 12 runs (spin-polarised): from 15 s (24 atoms, 72 k-points) to 7.3 min (192 atoms, 6 k-points, cell with vacuum) on 16 vCPUs, summing to 33 min.", "r²SCAN+U single point with band energies, 3 runs (spin-polarised, cell with vacuum): from 14 min (144 atoms, 8 k-points, bands at 22 k-points) to 31 min (192 atoms, 6 k-points, bands at 17 k-points) on 16 vCPUs (Intel Xeon), summing to 65 min.", "r²SCAN+U single point with band energies, 2 runs (24 atoms, bands at 1 k-point, spin-polarised): 13 s (30 k-points) and 13 s (32 k-points) on 4 vCPUs (Intel Xeon).", "HSE06 single point with band energies (24 atoms, 30 k-points, bands at 3 k-points, spin-polarised): 66 s on 16 vCPUs (Intel Xeon).", "HSE06 single point, 2 runs (spin-polarised, cell with vacuum): 3.1 h (120 atoms, 2 k-points) and 3.2 h (96 atoms, 3 k-points) on 32 vCPUs (Intel Xeon).", "HSE06 single point, out of memory (120 atoms, 4 k-points, spin-polarised, cell with vacuum): 41 s on 16 vCPUs (AMD EPYC).", "Together these used 248 vCPU-hours.", "These runs were for 3 cuts of its faces together."]}}